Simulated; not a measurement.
{"formula": "Pd2In2O7", "space_group": "Fd-3m", "property": "electric field gradients and quadrupole couplings", "method": {"name": "r²SCAN", "program": "dft", "known_error": "In our tests on 74 crystals, 83 quadrupole couplings of various elements lay typically 10% from the measured ones, and within 25% four times in five, though small ones can be far off."}, "notes": ["The gradients are for atoms at rest. Vzz is the tensor's principal value of largest size. A coupling is the size of eQVzz/h, for the isotope's tabulated quadrupole moment Q (Stone, IAEA, INDC(NDS)-0833, 2021). A site's number counts its element's sites in the structure's order.", "Spin–orbit coupling is left out, which can move the gradients at and beside In. In our tests it moved some heavy elements' by next to nothing, and Bi's in Bi₂Se₃ by over half.", "The remaining notes are on the crystal's structure and ground state.", "The gap of an oxide of Zn, Cd, In or tetravalent Sn in r²SCAN is often half the real one."], "values": {"sites": {"Pd": {"Vzz_1e21_V_per_m2": null}, "In": {"Vzz_1e21_V_per_m2": -9.26, "asymmetry": 0.0, "Vzz_axis": "along ⟨111⟩ (towards a neighbouring O)", "isotope": "115In", "quadrupole_coupling_size_MHz": 173, "highest_NQR_line_MHz": 28.8}, "O1": {"Vzz_1e21_V_per_m2": 0.0}, "O2": {"Vzz_1e21_V_per_m2": -10.8, "asymmetry": 0.73, "isotope": "17O", "quadrupole_coupling_size_MHz": 6.71, "highest_NQR_line_MHz": 1.85}}}, "structure": {"origin_choice": 2, "cell": {"a": 9.943}, "sites": [["Pd", "16c", 0, 0, 0], ["In", "16d", 0.5, 0.5, 0.5], ["O", "8b", 0.375, 0.375, 0.375], ["O", "48f", 0.3413, 0.125, 0.125]], "relaxed_in": "r²SCAN", "starting_structure": "a calculated one from the Alexandria database"}, "ground_state": {"method": "r²SCAN", "program": "dft", "energy_above_hull_meV_per_atom": 0, "magnetic_order": "none"}, "notes_on_the_results": {"notes": ["In 10²¹ V/m², Vzz comes out as +0.87 (asymmetry 0.00) at Pd. That isn't given as a value, since it's what is left of large parts that cancel, on which our codes have disagreed.", "Among the atoms of In, Vzz lies along 4 different directions.", "By Löwdin's projections, In's p orbital along the axis of Vzz holds 0.39 electrons, and the two across it 0.39 each on average. These counts move charge from anions to cations, so they compare only between sites with like neighbours, and to about 0.03 electron. In our tests an imbalance of under 0.2 electron followed the gradient poorly."]}, "run_times": {"this_property": ["r²SCAN single point with electric field gradients (22 atoms, 6×6×6 k-mesh): 10 s on 4 vCPUs (AMD EPYC).", "r²SCAN single point (22 atoms, 6×6×6 k-mesh): 16 s on 4 vCPUs (AMD EPYC).", "Together these used 1.7 vCPU-minutes."]}}